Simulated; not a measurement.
{"material": "amorphous Si₆₈Ge₂₂Al₁₀ oxide", "family": "silicate glasses and oxynitrides", "design": {"base": "Si", "second": "Ge", "second_percent": 22, "third": "Al", "third_percent": 10, "fourth": null, "fourth_percent": 0, "nitrogen": 0}, "nominal_atomic_percent": {"Al": 3.39, "Ge": 7.46, "O": 66.1, "Si": 23.05}, "method": "One cell of this glass, which learned potentials quenched from the melt and DFT then relaxed. One cell's values scatter about the glass's. Springs kept the hot anions from pairing. So fast a quench leaves more disorder than a real glass has, and the composition may really crystallise or unmix. VASP then calculated the cells in r²SCAN+rVV10 at one k-point, without spin. A cell counts as relaxed if no force is over 0.15 eV/Å. A learned potential proposes how the ions follow a strain or a field, and directions in which it slides are pinned. That can leave one cell's modulus a fifth too high. The moduli are Voigt's averages, an upper bound. Neighbours are counted within 1.32 times the cation's usual distance to its three nearest anions, and their means are over the cations. The mean bond length averages each kind of bond's median. The formation energy is from the elements' crystals and molecules, whose runs had their own cutoff and k-meshes, with no correction. The electrons' responses are plain r²SCAN's. The spectrum is of independent electrons on a finer mesh, with the empty bands raised by HSE06's shift. Tauc's line is fitted where α is 30,000 to 200,000 per cm, and no gap is given where it ends well below the cells' lowest transitions. The index is at 633 nm, from ε∞ in a finite field, with that spectrum's dispersion.", "check_against_measurements": {"summary": "Against measurements on dense films and bulk glasses of oxides and oxynitrides, this method's mean error, and its root-mean-square error in a change, were: density 1% low and 5% (45 cases); Young's modulus 18% low and 21% (29 cases); index 1% high and 3% (34 cases); dielectric constant κ 3% low and 37% (76 cases); Tauc gap 13% low and 23% (31 cases, and 1 with no value). Over amorphous materials of all sorts, they were 1% high and 2% for 50 bond lengths, and 1% high and 13% for 53 coordination numbers. No formation energy or thermal conductivity was compared.", "properties": {"density": {"bar": "met", "least_change_taken_as_resolved": "12%"}, "Young's modulus": {"bar": "missed, with an error in a change of 21% (23% among films), against a bar of 11% and 64% for predicting no change", "least_change_taken_as_resolved": "26%"}, "refractive index": {"bar": "missed, with an error in a change of 4.1% among films, against a bar of 3.5% and 19% for predicting no change", "least_change_taken_as_resolved": "7%"}, "dielectric constant κ": {"bar": "missed, with an error in a change of 37% (45% among films), against a bar of 15% and 90% for predicting no change", "least_change_taken_as_resolved": "57%"}, "Tauc gap": {"bar": "missed, with an error in a change of 23%, against a bar of 9% and 39% for predicting no change", "least_change_taken_as_resolved": "26%"}, "mean bond length": {"bar": "missed, with an error in a change of 2.7% among films, against a bar of 2% and 22% for predicting no change", "least_change_taken_as_resolved": "4%"}, "mean coordination number": {"bar": "missed, with an error in a change of 13% (15% among films), against a bar of 10% and 69% for predicting no change", "least_change_taken_as_resolved": "17%"}}}, "atoms_in_the_cell": {"Al": 4, "Ge": 7, "O": 66, "Si": 23}, "density_g_per_cm3": 2.89, "youngs_modulus_gpa": 82.368, "mean_coordination": 4.0, "mean_bond_length_angstrom": 1.66, "formation_energy_ev_per_atom": -2.715, "static_dielectric_constant": 5.09, "refractive_index": 1.57, "tauc_gap_ev": 5.35, "bulk_modulus_gpa": 48.329, "shear_modulus_gpa": 33.87, "electronic_dielectric_constant": 2.431, "hse06_gap_between_levels_at_gamma_ev": 5.209, "failures": [], "structure_from_the_learned_potential": {"cubic_cell_side_angstrom": 11.079, "positions_angstrom": {"Al": [[9.474, 10.478, 10.205], [7.125, 7.585, 2.633], [6.19, 10.234, 0.28], [3.324, 0.358, 10.696]], "Ge": [[5.042, 9.23, 8.655], [4.011, 9.977, 5.75], [10.53, 7.71, 6.096], [3.749, 2.842, 1.877], [1.484, 9.073, 10.547], [4.975, 1.876, 6.254], [7.875, 0.824, 4.899]], "O": [[2.935, 8.643, 5.861], [3.107, 8.853, 2.5], [6.653, 6.166, 1.246], [10.517, 9.117, 7.092], [5.956, 5.301, 5.062], [1.514, 1.717, 4.799], [7.868, 6.614, 10.025], [5.331, 4.794, 7.557], [6.605, 8.512, 8.596], [9.451, 6.577, 1.148], [9.294, 1.64, 1.424], [8.261, 8.883, 2.636], [5.168, 10.43, 1.646], [4.32, 3.358, 5.605], [0.634, 1.371, 2.287], [3.745, 3.51, 9.246], [6.732, 8.608, 0.128], [8.464, 2.217, 9.987], [8.458, 4.426, 0.021], [10.464, 3.926, 6.474], [7.817, 6.367, 3.631], [3.521, 0.716, 6.09], [2.366, 5.843, 9.205], [2.531, 6.784, 3.975], [10.076, 10.679, 3.13], [4.934, 2.212, 3.022], [9.468, 6.433, 6.697], [10.368, 0.017, 8.842], [7.764, 0.032, 10.991], [8.638, 4.356, 8.316], [8.288, 10.231, 4.962], [5.422, 2.139, 7.903], [0.05, 8.143, 10.928], [5.57, 8.16, 3.022], [4.724, 6.166, 10.462], [10.811, 3.317, 3.907], [8.434, 4.205, 4.992], [4.877, 10.415, 10.031], [6.338, 1.009, 5.712], [6.734, 2.168, 1.021], [3.552, 5.966, 6.121], [1.392, 9.427, 8.829], [7.431, 1.331, 3.309], [1.249, 3.443, 9.623], [3.833, 6.439, 1.807], [9.226, 1.776, 5.47], [2.726, 7.837, 10.854], [2.294, 3.293, 2.78], [10.086, 8.316, 4.515], [5.042, 10.048, 7.124], [10.983, 5.453, 8.562], [4.705, 4.164, 1.17], [0.488, 5.477, 0.02], [3.578, 1.719, 0.623], [3.941, 7.888, 8.577], [2.102, 2.569, 7.28], [1.026, 6.915, 6.121], [6.41, 3.812, 9.669], [6.91, 3.944, 2.981], [2.663, 1.071, 9.258], [4.573, 10.298, 4.174], [1.078, 0.078, 6.838], [2.167, 10.381, 0.311], [10.509, 10.698, 0.499], [1.078, 7.069, 1.96], [8.907, 8.972, 9.681]], "Si": [[7.558, 8.194, 9.865], [8.086, 1.59, 0.366], [6.487, 2.437, 2.615], [2.618, 7.303, 2.461], [9.868, 5.056, 7.488], [4.969, 5.726, 0.929], [0.27, 10.22, 7.936], [4.763, 4.899, 6.05], [8.143, 5.949, 0.387], [8.026, 3.75, 9.674], [9.189, 9.478, 3.79], [4.62, 9.417, 2.775], [11.066, 6.822, 0.779], [7.285, 4.987, 4.17], [5.218, 3.594, 8.631], [3.442, 6.897, 9.765], [1.916, 1.316, 6.289], [10.421, 0.503, 1.822], [2.434, 2.599, 8.903], [1.041, 2.446, 3.419], [1.016, 5.046, 9.636], [9.752, 3.294, 5.16], [2.517, 7.078, 5.534]]}}, "structure_relaxed_by_dft": {"cubic_cell_side_angstrom": 11.003, "positions_angstrom": {"Al": [[9.385, 10.413, 10.084], [7.099, 7.524, 2.611], [6.152, 10.142, 0.258], [3.312, 0.35, 10.609]], "Ge": [[5.012, 9.141, 8.574], [3.97, 9.932, 5.711], [10.437, 7.649, 6.031], [3.727, 2.833, 1.856], [1.439, 9.033, 10.498], [4.97, 1.872, 6.246], [7.866, 0.798, 4.882]], "O": [[2.868, 8.615, 5.817], [3.078, 8.81, 2.523], [6.618, 6.121, 1.233], [10.417, 9.076, 6.992], [5.924, 5.318, 5.058], [1.506, 1.736, 4.74], [7.856, 6.52, 9.939], [5.321, 4.773, 7.559], [6.549, 8.36, 8.475], [9.375, 6.52, 1.184], [9.243, 1.624, 1.406], [8.227, 8.826, 2.555], [5.143, 10.365, 1.622], [4.321, 3.356, 5.592], [0.667, 1.388, 2.231], [3.684, 3.502, 9.225], [6.672, 8.515, 0.073], [8.393, 2.168, 9.894], [8.443, 4.357, 0.032], [10.424, 3.917, 6.44], [7.797, 6.319, 3.612], [3.503, 0.739, 6.038], [2.309, 5.793, 9.136], [2.555, 6.705, 3.983], [10.069, 10.594, 3.076], [4.883, 2.175, 3.018], [9.353, 6.394, 6.639], [10.241, 0.063, 8.718], [7.719, 0.001, 10.907], [8.53, 4.298, 8.228], [8.267, 10.121, 4.907], [5.372, 2.116, 7.913], [0.02, 8.08, 10.886], [5.55, 8.104, 3.004], [4.689, 6.136, 10.364], [10.727, 3.336, 3.852], [8.35, 4.137, 5.007], [4.849, 10.334, 9.946], [6.364, 1.028, 5.74], [6.679, 2.138, 1.018], [3.53, 5.947, 6.156], [1.328, 9.374, 8.776], [7.398, 1.303, 3.297], [1.178, 3.399, 9.563], [3.806, 6.406, 1.788], [9.243, 1.731, 5.431], [2.686, 7.791, 10.784], [2.278, 3.338, 2.738], [10.059, 8.223, 4.421], [5.022, 10.003, 7.07], [10.826, 5.451, 8.565], [4.695, 4.138, 1.154], [0.491, 5.422, 0.075], [3.565, 1.721, 0.593], [3.863, 7.84, 8.481], [2.079, 2.591, 7.223], [0.996, 6.841, 6.105], [6.351, 3.791, 9.681], [6.85, 3.914, 2.983], [2.629, 1.046, 9.173], [4.582, 10.255, 4.152], [1.079, 0.085, 6.762], [2.163, 10.319, 0.343], [10.462, 10.633, 0.428], [1.059, 7.031, 2.004], [8.85, 8.896, 9.556]], "Si": [[7.517, 8.091, 9.746], [8.028, 1.563, 0.36], [6.438, 2.402, 2.615], [2.605, 7.255, 2.478], [9.768, 5.029, 7.44], [4.941, 5.698, 0.906], [0.239, 10.174, 7.848], [4.745, 4.894, 6.055], [8.104, 5.878, 0.392], [7.965, 3.704, 9.609], [9.164, 9.4, 3.718], [4.599, 9.366, 2.763], [10.982, 6.768, 0.824], [7.238, 4.955, 4.17], [5.166, 3.578, 8.632], [3.387, 6.854, 9.682], [1.902, 1.34, 6.229], [10.394, 0.501, 1.767], [2.387, 2.582, 8.85], [1.036, 2.473, 3.366], [0.964, 5.006, 9.594], [9.706, 3.272, 5.134], [2.492, 7.03, 5.536]]}}, "run_times": ["melt and quench on the learned potential PET-MAD-S 1.6 (with VASP's single points, to correct its pressure), 6 runs (98 to 103 atoms): 6,297 to 9,189 s each on 4 vCPUs (AMD EPYC).", "r²SCAN+rVV10 relaxation in VASP, 6 runs (98 to 103 atoms): 669 to 36,775 s each on 16 vCPUs (AMD EPYC, Intel Xeon).", "r²SCAN response to a field in VASP, 3 runs (98 to 100 atoms): 732 to 1,142 s each on 16 vCPUs (AMD EPYC, Intel Xeon).", "r²SCAN response to a field in VASP (again, by damped steps, as the Born charges had missed their sum rule), 2 runs (98 to 100 atoms): 2,256 to 2,468 s each on 16 vCPUs (AMD EPYC).", "r²SCAN+rVV10 force constants in VASP, 3 runs (98 to 100 atoms): 1,102 to 1,390 s each on 16 vCPUs (AMD EPYC).", "r²SCAN+rVV10 elastic constants in VASP, 5 runs (98 to 103 atoms): 1,553 to 3,654 s each on 16 vCPUs (AMD EPYC, Intel Xeon).", "HSE06 levels in VASP, 3 runs (98 to 100 atoms): 218 to 270 s each on 16 vCPUs (AMD EPYC).", "r²SCAN optical spectrum in VASP, 3 runs (98 to 100 atoms): 310 to 752 s each on 16 vCPUs (AMD EPYC)."]}